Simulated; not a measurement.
{"formula": "Rh4SnSb3", "space_group": "Pm", "property": "optical response and colour of a metal", "method": {"name": "r²SCAN", "program": "dft", "known_error": "In our tests on 21 metals, its reflectance near 633 nm missed the measured one by 4 percentage points in the median, but by 19 to 28 in copper, TiN and AuAl₂, and in an earlier test by 38 in VN."}, "notes": ["The spectrum is that of independent particles, without local fields or spin–orbit coupling. The free electrons' damping isn't calculated, but taken as 0.1 eV. The transitions between bands are smeared by 0.1 eV, and their lifetimes, which would smooth peaks and dips, are left out.", "A reflectance is a flat surface's at normal incidence, and the colour is that of its mirror reflection in daylight. They and ε are means over polarisations. The film is free-standing and has that mean ε, and the sunlight is AM1.5G. The sphere is far smaller than the wavelength, and a value for a range is a mean over photon energy.", "The lowest plasmon is taken as the first energy at which ε₁ rises through zero with an ε₂ under 2, or under 5 if that zero is sharp. The strongest peak of energy loss can lie far higher. Over 8 eV ε₁ often grazes zero, so the plasmon can be many eV wide, and another zero could have counted. Its energy hasn't been tested against measurement."], "values": {"unscreened_plasma_energy_of_free_electrons_eV": 3.22, "least_unscreened_plasma_energy_over_polarisations_eV": 2.67, "polarisation_of_plasmon_and_onset": "in the direction in which the crystal conducts best", "lowest_plasmon_eV": 18.32, "interband_onset_eV": null, "reflectance_percent": {"450 nm": 46, "550 nm": 51, "633 nm": 53, "650 nm": 53}, "permittivity_at_633_nm": {"ε1": 6.5, "ε2": 22}, "interband_ε2": {"0.5 eV": 18, "0.75 eV": 15, "1 eV": 18, "1.25 eV": 20, "1.5 eV": 22, "2 eV": 22, "3 eV": 15, "5 eV": 13}, "colour_CIELAB": {"L*": 77, "a*": 0, "b*": 5, "C*": 5}, "sunlight_absorbed_by_an_opaque_piece_percent": 50, "daylight_through_a_10_nm_film_percent": 24, "width_of_hyperbolic_range_eV": 0.0, "absorption_of_a_small_sphere_in_water_um2_per_um3": {"400 to 700 nm": 13, "700 to 1350 nm": 3.8}, "mean_interband_ε2_from_800_to_2500_nm": 18}, "structure": {"cell": {"a": 5.902, "b": 3.901, "c": 6.434, "beta": 90.02}, "sites": [["Rh", "1a", 0, 0, 0], ["Rh", "1a", 0.4969, 0, 0.8961], ["Rh", "1b", 0.0129, 0.5, 0.3904], ["Rh", "1b", 0.5071, 0.5, 0.4949], ["Sn", "1a", 0.8061, 0, 0.6028], ["Sb", "1a", 0.3074, 0, 0.2866], ["Sb", "1b", 0.1973, 0.5, 0.7821], ["Sb", "1b", 0.7034, 0.5, 0.1042]], "relaxed_in": "r²SCAN", "starting_structure": "a calculated one from the Open Quantum Materials Database"}, "ground_state": {"method": "r²SCAN", "program": "dft", "energy_above_hull_meV_per_atom": 0, "magnetic_order": "none"}, "notes_on_the_results": {"notes": ["The free electrons' plasma energy is 3.22 eV (4.0 along b, 2.8 at 34° from a and 2.7 at 34° from c). The plasmon is given for light polarised in the direction in which the crystal conducts best. That polarisation's ε₁ first rises through zero at 0.78 eV, but with an ε₂ of 26 that is too damped to count as a plasmon. The lowest zero that is sharp, or has little loss, is the plasmon at 18.32 eV.", "Up to 8 eV, the mean ε₂ of the transitions between bands has a local peak of 23 at 1.8 eV. For light polarised in the direction in which the crystal conducts best, the ε₂ of the transitions between bands is already over 1 at 0.3 eV, the lowest energy that is looked at, so no onset is given. A clear window, in which it stays under 1 just above the plasmon, is looked for only where the plasmon lies under 5 eV.", "At 633 nm, by axis, ε is −2.7 + 25i along b, 6.6 + 28i along c and 16 + 15i along a. Depending on the polarisation, the reflectance runs from 44 to 59%, a contrast of 15 points.", "The absorption of a small sphere of it in water has no strong, clear peak between 0.5 and 5 eV, but rises to 39 μm² per μm³ by 5 eV. The sphere's plasmon needs ε₁ near −3.5 and a small ε₂.", "From 1.87 eV to 2.63 eV, ε₁ is negative for one polarisation and positive for another, and that is the widest of several such stretches. But to count as hyperbolic it has to be larger in size than ε₂ in both, and no such range is 0.05 eV wide. Within that stretch it comes nearest at 2.04 eV, where ε is −3.1 + 22i along b and 16 + 14i along a."]}, "run_times": {"this_property": ["r²SCAN single point with independent-particle optics (8 atoms, 400 k-points, 200-point k-mesh for the optics, 129 bands, k·p interpolation between the k-points): 2.2 min on 4 vCPUs (AMD EPYC)."]}}